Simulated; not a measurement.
{"material": "amorphous Hf₆₃Ti₂₇Ta₁₀ oxide", "nominal_atomic_percent": {"Hf": 20.66, "O": 67.21, "Ta": 3.28, "Ti": 8.85}, "how_its_cells_were_made": "The learned potential PET-MAD-S 1.6 cooled 6 melts of about 100 atoms (starting temperature 3900 to 4400 K) at 85 to 97 K/ps, with its pressure corrected to DFT's, to 45% of their starting temperature, and then to 300 K in a few ps. VASP, in r²SCAN+rVV10 without spin, then relaxed each glass's atoms and volume at 0 K. Springs kept the hot anions from pairing. So fast a quench leaves more disorder than a real glass has, and the composition may really crystallise or unmix.", "cell": "Number 3 of 6. One cell's values scatter about the glass's.", "atoms_in_the_cell": {"Hf": 20, "O": 68, "Ta": 4, "Ti": 9}, "structure": {"method": "A learned potential's quench, last relaxed in r²SCAN+rVV10 by our DFT code.", "cubic_cell_side_angstrom": 10.713, "positions_angstrom": {"Hf": [[9.02, 5.24, 5.96], [4.76, 0.57, 9.52], [9.43, 10.35, 0.3], [4.58, 5.76, 7.65], [2.84, 6.73, 2.43], [10.23, 8.03, 8.78], [5.23, 8.71, 6.9], [7.98, 0.23, 7.86], [3.23, 9.77, 4.61], [0.37, 8.73, 3.09], [2.07, 10.11, 0.42], [1.21, 1.45, 4.97], [6.58, 0.14, 4.7], [3.61, 1.52, 2.38], [1.58, 7.46, 6.01], [6.53, 3.15, 6.89], [7.48, 5.67, 8.94], [5.13, 7.99, 10.15], [1.35, 4.22, 6.98], [9.22, 4.11, 1.03]], "O": [[4.33, 7.67, 1.42], [2.06, 4.21, 8.88], [10.14, 4.04, 7.57], [3.33, 8.48, 6.22], [2.21, 0.18, 6.39], [2.64, 0.28, 9.16], [5.95, 7.23, 8.33], [4.8, 10.55, 5.9], [9.27, 0.74, 9.37], [2.59, 4.82, 3.94], [4.74, 3.15, 2.79], [10.49, 8.24, 5.04], [5.32, 2.38, 5.22], [7.97, 2.4, 8.19], [0.39, 1.55, 7.85], [4.87, 1.85, 7.86], [4.56, 6.14, 3.5], [1.23, 10.29, 4.04], [2.58, 5.47, 0.96], [8.68, 4.29, 9.8], [3.72, 6.62, 9.43], [7.92, 0.78, 1.01], [2.28, 7.98, 4.08], [1.66, 8.39, 1.5], [5.56, 0.47, 2.82], [9.92, 1.11, 4.99], [6.4, 4.9, 4.35], [10.44, 2.71, 10.63], [7.19, 1.18, 6.28], [9.36, 9.47, 7.34], [8.05, 6.97, 5.27], [2.36, 1.45, 0.77], [2.48, 2.71, 6.24], [7.47, 1.73, 3.63], [5.2, 8.91, 3.95], [5.35, 6.88, 5.98], [9.11, 6.11, 1.12], [0.38, 5.73, 5.76], [7.1, 7.26, 2.78], [7.35, 3.59, 1.5], [0.65, 6.55, 3.02], [4.62, 4.34, 6.23], [6.78, 6.71, 10.61], [9.71, 2.39, 2.43], [4.59, 9.32, 8.65], [0.51, 4.19, 1.77], [1.05, 8.62, 7.53], [6.46, 9.04, 0.9], [9.05, 6.64, 7.93], [7.31, 5.06, 7.02], [8.8, 8.59, 10.17], [1.7, 2.28, 3.05], [9.39, 4.72, 3.82], [5.74, 4.48, 8.68], [0.32, 0.17, 1.44], [9.38, 8.84, 1.92], [3.31, 10.16, 2.46], [4.14, 9.81, 0.22], [8.19, 9.71, 4.28], [0.5, 9.73, 9.81], [2.57, 5.92, 6.96], [6.59, 10.71, 9.17], [5.15, 1.62, 0.58], [3.32, 1.14, 4.38], [0.36, 3.35, 5.03], [0.7, 6.68, 9.64], [7.04, 9.4, 6.47], [8.24, 3.39, 5.64]], "Ta": [[0.6, 4.76, 3.58], [8.01, 7.59, 1.2], [4.56, 4.32, 4.27], [6.7, 1.87, 1.79]], "Ti": [[3.99, 1.6, 6.24], [2.16, 5.68, 9.94], [9.11, 2.51, 4.26], [9.67, 2.68, 8.85], [6.26, 6.7, 4.34], [1.27, 10.68, 8.03], [5.06, 9.29, 2.1], [8.76, 8.69, 5.63], [0.65, 2.13, 1.5]]}}, "density": {"method": "The volume that VASP's r²SCAN+rVV10 gave after the learned potential's quench.", "known_error": "It was 4% from the measured density (root mean square) in 45 oxide glasses and dense films.", "g_per_cm3": 7.85}, "thermal_conductivity": {"method": "Calculated by the harmonic theory of Allen and Feldman, in r²SCAN+rVV10 without spin, by our plane-wave PAW DFT code. That relaxed the cell's atoms again at its volume, to 0.003 eV/Å, and found its force constants by perturbation theory, at 500 eV and Γ. They were interpolated to 4×4×4 wavevectors, with the long-ranged forces of the Born charges. A mode's diffusivity sums its couplings to the others by the heat flux, and we gave that sum's delta function a Gaussian's standard deviation of 1.2 meV, which is four spacings of the lower half of the modes. The modes have Bose–Einstein statistics, and the structure is frozen at every temperature. Anharmonicity, the long free paths of sound waves, any electrons' heat and a film's interfaces are left out.", "known_error": "It usually reads low, and it failed its check on films. For about 55 bulk oxide glasses at room temperature, it gave a median 0.8 of the measured value, and 0.65 to 1.1 for eight in ten. About a quarter of those were measured as diffusivities, which we multiplied by our own heat capacities. For 19 oxide and nitride films the median was 0.8 too, but that range was 0.5 to 1.6, and it predicted the changes between one laboratory's films no better than assuming none. In–Zn and In–Ga–Zn oxides read 0.45 to 0.75, and no oxide of Hf or Zr could be checked. Other temperatures are nearly unchecked, and the cold values can be much lower still, as Si₃N₄'s was at 100 K.", "at_300_k_w_per_m_k": 0.854, "along_x_y_and_z_at_300_k_w_per_m_k": [0.881, 0.802, 0.878], "by_temperature_w_per_m_k": {"100 K": 0.386, "150 K": 0.552, "200 K": 0.683, "250 K": 0.781, "300 K": 0.854, "400 K": 0.946, "500 K": 0.999, "600 K": 1.03}}, "dielectric_response": {"method": "Perturbation theory in r²SCAN+rVV10 by our DFT code, on a shifted 2×2×2 mesh, with the ions' part from the harmonic modes at Γ. One soft mode can dominate that part in a cell.", "known_error": "These weren't themselves checked against measurements. In 356 oxide cells both constants were a median 2% above those of a method in VASP, whose static constant erred by about 25% against measured oxides. That one was 1.6 to 1.8 times too high for five of nine films with much La or Zr, and only 0.4 to 0.6 of the four highest measured constants, those of Nb₂O₅, SrTa₂O₆, LaLuO₃ and a bismuth borate.", "electronic_dielectric_constant": 4.67, "static_dielectric_constant": 21.1, "mean_born_charges_e": {"Hf": 5.12, "O": -2.53, "Ta": 6.15, "Ti": 5.0}}, "run_times": ["r²SCAN+rVV10 relaxation, perturbation theory with a field and Allen–Feldman sums in our DFT code (101 atoms): 831 s on 16 vCPUs (AMD EPYC)."]}